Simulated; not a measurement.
{"formula": "La11Au4In9", "space_group": "Cmmm", "property": "electric field gradients and quadrupole couplings", "method": {"name": "r²SCAN", "program": "dft", "known_error": "These runs use's own PAW data, which differ from the ground state's."}, "notes": ["The gradients are for atoms at rest. Vzz is the tensor's principal value of largest size. A coupling is the size of eQVzz/h, for the isotope's tabulated quadrupole moment Q (Stone, IAEA, INDC(NDS)-0833, 2021). A site's number counts its element's sites in the structure's order.", "Spin–orbit coupling is left out, which can move the gradients at and beside Au and In. In our tests it moved some heavy elements' by next to nothing, and Bi's in Bi₂Se₃ by over half."], "caution": "Some of these results are doubtful; see the notes after them.", "structure": {"cell": {"a": 15.275, "b": 22.991, "c": 3.948}, "sites": [["La", "2a", 0, 0, 0], ["La", "4g", 0.3056, 0, 0], ["La", "4i", 0, 0.162, 0], ["La", "4i", 0, 0.3707, 0], ["La", "8p", 0.2384, 0.1756, 0], ["Au", "8q", 0.1531, 0.3991, 0.5], ["In", "2c", 0.5, 0, 0.5], ["In", "8q", 0.1016, 0.2643, 0.5], ["In", "8q", 0.1458, 0.0711, 0.5]], "relaxed_in": "r²SCAN", "starting_structure": "a calculated one from the Alexandria database"}, "values": {"sites": {"La1": {"Vzz_1e21_V_per_m2": 10.4, "asymmetry": 0.04, "isotope": "139La", "quadrupole_coupling_size_MHz": 52.0, "highest_NQR_line_MHz": 11.1}, "La2": {"Vzz_1e21_V_per_m2": 4.46, "asymmetry": 0.69, "isotope": "139La", "quadrupole_coupling_size_MHz": 22.2, "highest_NQR_line_MHz": 4.52}, "La3": {"Vzz_1e21_V_per_m2": 6.49, "asymmetry": 0.23, "isotope": "139La", "quadrupole_coupling_size_MHz": 32.3, "highest_NQR_line_MHz": 6.89}, "La4": {"Vzz_1e21_V_per_m2": 3.96, "asymmetry": 0.53, "isotope": "139La", "quadrupole_coupling_size_MHz": 19.7, "highest_NQR_line_MHz": 4.11}, "La5": {"Vzz_1e21_V_per_m2": 8.68, "asymmetry": 0.41, "isotope": "139La", "quadrupole_coupling_size_MHz": 43.2, "highest_NQR_line_MHz": 9.1}, "Au": {"Vzz_1e21_V_per_m2": 28.3, "asymmetry": 0.28, "Vzz_axis": "along c", "isotope": "197Au", "quadrupole_coupling_size_MHz": 374, "highest_NQR_line_MHz": 189}, "In1": {"Vzz_1e21_V_per_m2": 2.49, "asymmetry": 0.13, "isotope": "115In", "quadrupole_coupling_size_MHz": 46.5, "highest_NQR_line_MHz": 7.74}, "In2": {"Vzz_1e21_V_per_m2": 5.71, "asymmetry": 0.71, "isotope": "115In", "quadrupole_coupling_size_MHz": 107, "highest_NQR_line_MHz": 17.0}, "In3": {"Vzz_1e21_V_per_m2": -4.07, "asymmetry": 0.82, "isotope": "115In", "quadrupole_coupling_size_MHz": 75.9, "highest_NQR_line_MHz": 11.9}}}, "ground_state": {"method": "r²SCAN", "program": "dft", "energy_above_hull_meV_per_atom": 0, "magnetic_order": "none"}, "notes_on_the_results": {"notes": ["By Löwdin's projections in the DFT code, Au's d orbitals hold 9.53 electrons, and dxy + dx²−y² − (dxz + dyz)/2 − dz² is +0.01, with z along the axis of Vzz. These counts move charge from anions to cations, so they compare only between sites with like neighbours, and to about 0.03 electron. A positive imbalance makes Vzz more positive, but uneven p orbitals, which aren't counted, often outweigh it.", "The gradient at Au is less sure than the known error says. Those of linear gold(I) were 11 to 38% too small, and those of square-planar gold(III) up to 1.9 mm/s off, most of all where the measured one is near zero.", "At La1, La2, La3, La4, La5, In1, In2 and In3, a coarser mesh of k-points may change the gradient by up to a quarter, or by 0.04 × 10²¹ V/m² where it is small.", "Where the asymmetry is near 1, Vzz's sign and axis say little."]}, "run_times": {"this_property": ["r²SCAN single point with electric field gradients (24 atoms, 264 k-points): 49 s on 16 vCPUs (Intel Xeon).", "r²SCAN single point with electric field gradients on a coarser k-mesh as a check (24 atoms, 168 k-points): 4.9 min on 4 vCPUs (Intel Xeon).", "r²SCAN single point (24 atoms, 168 k-points): 81 s on 16 vCPUs (Intel Xeon).", "Together these used 54 vCPU-minutes."]}}